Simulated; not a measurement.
{"formula": "Ti3NbZn", "space_group": "C2/m", "property": "electric field gradients and quadrupole couplings", "method": {"name": "r²SCAN", "program": "dft", "known_error": "In our tests on 74 crystals, none a known magnet or with a U, 83 quadrupole couplings lay typically 10% from the measured ones, but small ones can be far off, and in four salts with nearly degenerate d orbitals Fe's Mössbauer splittings were mostly 1.6 to 3 times too large."}, "notes": ["The gradients are for atoms at rest. Vzz is the tensor's principal value of largest size. A coupling is the size of eQVzz/h, for the isotope's tabulated quadrupole moment Q (Stone, IAEA, INDC(NDS)-0833, 2021). A site's number counts its element's sites in the structure's order.", "The gradients are those of the magnetic state, whose order, uneven filling of the orbitals or slight distortion can give a site a gradient or an asymmetry that the structure's symmetry forbids. Where it makes a site's atoms differ, the largest is given. An NQR line leaves out the hyperfine field of that order, which would split it.", "The remaining notes are on the crystal's structure and ground state.", "r²SCAN can give a metal moments that are too large, or that the real one lacks, and can choose the wrong order."], "caution": "Some of these results are doubtful; see the notes after them.", "structure": {"cell": {"a": 9.883, "b": 4.643, "c": 7.713, "beta": 108.33}, "sites": [["Ti", "4i", 0.0511, 0, 0.3484], ["Ti", "4i", 0.2516, 0, 0.7552], ["Ti", "4i", 0.4323, 0, 0.1394], ["Nb", "4i", 0.3553, 0, 0.4499], ["Zn", "4i", 0.1358, 0, 0.0506]], "relaxed_in": "r²SCAN", "starting_structure": "a calculated one from the Alexandria database"}, "values": {"sites": {"Ti1": {"Vzz_1e21_V_per_m2": 1.25, "asymmetry": 0.04, "isotope": "49Ti", "quadrupole_coupling_size_MHz": 7.44, "highest_NQR_line_MHz": 1.59}, "Ti2": {"Vzz_1e21_V_per_m2": 0.91, "asymmetry": 0.78, "isotope": "49Ti", "quadrupole_coupling_size_MHz": 5.41, "highest_NQR_line_MHz": 1.08}, "Ti3": {"Vzz_1e21_V_per_m2": -0.76, "asymmetry": 0.83, "isotope": "49Ti", "quadrupole_coupling_size_MHz": 4.56, "highest_NQR_line_MHz": 0.905}, "Nb": {"Vzz_1e21_V_per_m2": 3.02, "asymmetry": 0.85, "Vzz_axis": "at 55° to its shortest bond (to Nb)", "isotope": "93Nb", "quadrupole_coupling_size_MHz": 23.3, "highest_NQR_line_MHz": 3.65}, "Zn": {"Vzz_1e21_V_per_m2": -1.85, "asymmetry": 0.92, "isotope": "67Zn", "quadrupole_coupling_size_MHz": 5.45, "highest_NQR_line_MHz": 1.46}}}, "ground_state": {"method": "r²SCAN", "program": "dft", "energy_above_hull_meV_per_atom": 49, "magnetic_order": "antiferromagnetic"}, "notes_on_the_results": {"notes": ["By Löwdin's projections, Nb's d orbitals hold 4.67 electrons, and dxy + dx²−y² − (dxz + dyz)/2 − dz² is +0.02, with z along the axis of Vzz. These counts move charge from anions to cations, so they compare only between sites with like neighbours, and to about 0.03 electron. A positive imbalance makes Vzz more positive, but uneven p orbitals, which aren't counted, often outweigh it.", "At Ti1, Ti2, Ti3 and Zn, a coarser mesh of k-points may change the gradient by up to a quarter, or by 0.04 × 10²¹ V/m² where it is small.", "Where the asymmetry is near 1, Vzz's sign and axis say little."]}, "run_times": {"this_property": ["r²SCAN single point with electric field gradients, 2 runs (20 atoms, spin-polarised): 79 s (288 k-points) and 2.0 min (648 k-points) on 16 vCPUs (AMD EPYC).", "r²SCAN single point (20 atoms, 288 k-points, spin-polarised): 98 s on 16 vCPUs (AMD EPYC).", "Together these used 79 vCPU-minutes."]}}